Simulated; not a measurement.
{"formula": "LaRhSi2", "space_group": "R-3m", "property": "plasma frequency and Fermi velocity", "method": {"name": "r²SCAN", "program": "The DFT code and BoltzTraP2 26.3.1", "known_error": "In our tests on 28 metals, its plasma frequencies missed the measured ones by 13% in the median and were mostly too high, most of all in the magnets Fe and FeSn, at 1.7 and 2.6 times the measured."}, "notes": ["BoltzTraP2 interpolated the bands from 1904 irreducible k-points. The sums over the Fermi surface are at 300 K, without spin–orbit coupling. The plasma frequency is Drude's, unscreened. All electrons are taken to have one mean free path λ, which isn't calculated. Correlations that make electrons heavier are left out."], "caution": "The crystal's structure or ground state is in some doubt; see the notes after the results.", "values": {"plasma_frequency_eV": 3.78, "rms_fermi_velocity_1e5_m_per_s": 5.13, "resistivity_times_mean_free_path_1e-16_ohm_m2": 19.2, "lowest_plasma_frequency_eV": 2.79, "highest_plasma_frequency_eV": 4.18, "resistivity_times_mean_free_path_along_best_axis_1e-16_ohm_m2": 16.2, "resistivity_times_mean_free_path_along_worst_axis_1e-16_ohm_m2": 30.4}, "structure": {"cell": {"a": 4.095, "c": 16.015}, "sites": [["La", "3a", 0, 0, 0], ["Rh", "3b", 0, 0, 0.5], ["Si", "6c", 0, 0, 0.206]], "relaxed_in": "r²SCAN", "starting_structure": "a calculated one from the Alexandria database"}, "ground_state": {"method": "r²SCAN", "program": "dft", "energy_above_hull_meV_per_atom": 25, "magnetic_order": "none"}, "notes_on_the_results": {"notes": ["The plasma frequency is 4.18 eV in the ab plane and 2.79 along c, with a root mean square of 3.78. On their own k-mesh, these sums have 0.40 states per eV and atom at the Fermi level.", "The resistivity times λ is 16.2 × 10⁻¹⁶ Ω m² in the ab plane and 30.4 along c, with a harmonic mean of 19.2.", "The remaining notes are on the crystal's structure and ground state.", "The crystal's relaxation began in space group C2/m with 4 atoms in the primitive cell, and ended within 0.03 Å of the higher symmetry of space group R-3m.", "Another structure of this formula, one built by analogy with a form of PrRhSi₂, in space group Cmcm, lies 20 meV per atom below the crystal."]}, "run_times": {"this_property": ["r²SCAN single point with band energies, 3 runs (4 atoms, 540 k-points): from 19 s to 23 s (both of those: bands at 320 k-points) on 4 vCPUs (Intel Xeon), summing to 63 s.", "r²SCAN single point with band energies, 2 runs (4 atoms, 540 k-points): 10 s (bands at 682 k-points) and 14 s (bands at 1,904 k-points) on 16 vCPUs (Intel Xeon).", "BoltzTraP2, band interpolation and Boltzmann transport, 3 runs (4 atoms, 4 bands): from 8 s (270 irreducible k-points) to 22 s (1,904 irreducible k-points) on 4 vCPUs (AMD EPYC), summing to 39 s.", "Together these used 13 vCPU-minutes."]}}